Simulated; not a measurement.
{"fragment": "CH3I", "formula": "CH3I", "face": "Mo(321)", "about": "Part of a network of reactions for the thermal atomic layer deposition of Mo on itself. The slab was cut from the crystal at rev-vdW-DF2's lattice (a = 3.149 Å), and is 8.2 Å thick, with its lowest 45% of atoms held. It has narrow (110) terraces, between close-packed steps. In rev-vdW-DF2's tests of this slab with Cl, CO and an adatom, a finer k-mesh than the energies' moved an energy of adsorption by up to 0.02 eV (0.9%), a wider cell (where the site was the same) by 0.010 eV (0.5%), and more held layers by 0.007 eV (0.4%), where the percentages are of those energies' mean size.", "method": "Plane-wave PAW DFT. rev-vdW-DF2 made the structures and vibrations, from starts that learned potentials proposed, and r²SCAN+rVV10, optB88-vdW and RPBE are single points on those structures. optB88-vdW is close kin to rev-vdW-DF2, so their agreement shows little, and RPBE has no dispersion, so it binds large fragments too weakly. A star marks what is adsorbed. Each fragment is alone in its cell on a clean face, where a film that grows is crowded and rough. Energies are electronic, with no zero-point energy unless they say so. The slab is Mo66, with its lowest 30 atoms held, in a cell of 1.11 nm² by 27.5 Å, with a dipole correction. Its k-mesh is 2×2 shifted for structures and 3×3 for energies, which are extrapolated from a Gaussian smearing of 0.2 eV. Each energy had a search for lower electronic states. rev-vdW-DF2's also tested for a magnet, and the other methods have spin only where it found one. Free molecules and solids were relaxed in rev-vdW-DF2 too, in cells and meshes of their own, and each method has one cutoff for them and the slab. Atoms count as bonded within 1.22 times the sum of their covalent radii plus 0.1 Å, and hollows of different stacking aren't told apart. Wavenumbers are with the slab held still, so by the reduced mass the stretch of a bond to one of its atoms is too low, by up to about half where that atom is much the lighter.", "search": "The learned potential PET-MAD relaxed 40 starts, which were made by docking it at random sites. It then tried 16 changes to the lowest. Another learned potential relaxed 96 more starts. DFT relaxed 5 of the proposed structures.", "known_errors": ["Against 9 binding energies of H, O and small molecules on Ru, Rh and Ir, derived from measurements, the mean absolute error was 0.33 eV (29% of the mean size) in rev-vdW-DF2, 0.49 (43%) in r²SCAN+rVV10, 0.33 (29%) in optB88-vdW and 0.29 (25%) in RPBE. In rev-vdW-DF2, all of them were too strong. RPBE's error is mostly that of NH₃ and two alkanes, which it binds too weakly or not at all. In rev-vdW-DF2, 7 differences between them of over 0.2 eV (0.61 on average) were 25% off, and 100% had the right sign. So rev-vdW-DF2 missed our pass mark (0.2 eV and 25%, with differences under 50% off and 85% right in sign). Trends between faces are barely tested. No measured case had a halogen, a precursor or a large ligand, or was on Mo or a compound.", "A random 75 early fragments were searched again, about three times as hard and from another seed. In rev-vdW-DF2 that found a state over 0.1 eV lower (3% of a mean formation energy) in 6 of them, by at most 0.8 eV. The larger ones among them had had about 50 to 65 starts on PET-MAD, where later ones have 112."], "first_starts_that_became_something_else_on_PET-MAD": {"CH3* + I*": 5}, "adsorption_energy_eV": {"reaction": "CH3I(g) → CH3I*", "rev-vdW-DF2": -1.31, "r²SCAN+rVV10": -1.46, "optB88-vdW": -1.31, "RPBE": -0.67, "range": "0.79 eV, 67% of their mean size (0.15 eV without RPBE)", "signs": "agree"}, "formation_energy_eV": {"reaction": "CH4(g) + HI(g) → CH3I* + H2(g)", "rev-vdW-DF2": -0.65, "r²SCAN+rVV10": -0.73, "optB88-vdW": -0.68, "RPBE": 0.07, "range": "0.80 eV, 150% of their mean size (0.08 eV without RPBE)", "signs": "differ, but only by RPBE's"}, "desorption": {"about": "Whole, by detailed balance with an ideal gas, assuming that every collision sticks with no barrier, on 15 sites a nm². It may react sooner. The adsorbate's atoms vibrate harmonically on a rigid slab, with imaginary modes and those under 50 cm⁻¹ raised to that, which understates the entropy of what is loosely bound.", "°C": [200, 300, 400], "rev-vdW-DF2_zero_point_change_on_adsorbing_eV": -0.0, "free_energy_of_adsorption_at_10_Pa_eV": {"rev-vdW-DF2": [-0.19, 0.03, 0.25], "r²SCAN+rVV10": [-0.35, -0.13, 0.09], "optB88-vdW": [-0.2, 0.02, 0.24], "RPBE": [0.45, 0.67, 0.89]}, "log10_rate_constant_per_s": {"rev-vdW-DF2": [1.8, 4.0, 5.6], "r²SCAN+rVV10": [0.1, 2.7, 4.4], "optB88-vdW": [1.7, 4.0, 5.6], "RPBE": [8.6, 9.7, 10.4], "range": [8.5, 7.0, 6.0], "range_without_RPBE": [1.7, 1.3, 1.2]}}, "in_rev-vdW-DF2": {"bonded": "I to 2 Mo", "bonds_to_the_slab_Å": {"I5–Mo(s)": [2.81, 2.83]}, "own_bonds_Å": {"C1–H2": 1.09, "C1–H3": 1.1, "C1–H4": 1.09, "C1–I5": 2.24}, "bader_charge_e": -0.06, "bader_charges_e": {"C1": -0.18, "H2": 0.05, "H3": 0.07, "H4": 0.05, "I5": -0.05}, "work_function_eV": {"clean": 4.45, "with_it": 3.82}, "d_band_centre_of_the_bonded_atoms_when_clean_eV": -0.15, "largest_move_of_a_slab_atom_Å": 0.09, "wavenumbers_cm-1": "30 58 70 84 99 111 365 793 814 1157 1384 1389 2946 3081 3108", "poses_and_their_eV_above_it_on_the_structures_mesh": [["I to 2 Mo", 0.0], ["I to 2 Mo", 0.02], ["I to 3 Mo", 0.12]], "structure_Å": "C1 0.00 0.00 3.04; H2 0.81 -0.49 3.59; H3 0.32 0.40 2.07; H4 -0.56 0.72 3.64; I5 -1.45 -1.62 2.47; Mo(s) -0.54 -2.71 0.04; Mo(s) -2.60 -0.74 0.04"}, "run_times": ["a search for a fragment's poses with the learned potential PET-MAD (71 atoms): 127 s on 16 vCPUs (AMD EPYC).", "relaxations with a learned potential, and not DFT (71 atoms): 15 s on one shared H100.", "rev-vdW-DF2 relaxation of a slab, 6 runs (66 to 71 atoms): 29 to 1,135 s each on 16 vCPUs (AMD EPYC, Intel Xeon).", "rev-vdW-DF2 single point on a slab, with a search for lower electronic states, 3 runs (66 to 71 atoms): 27 to 1,092 s each on 16 vCPUs (AMD EPYC, Intel Xeon).", "r²SCAN+rVV10 single point on a slab, with a search for lower electronic states, 2 runs (66 to 71 atoms): 160 to 185 s each on 16 vCPUs (AMD EPYC).", "optB88-vdW single point on a slab, with a search for lower electronic states, 2 runs (66 to 71 atoms): 40 to 192 s each on 16 vCPUs (AMD EPYC, Intel Xeon).", "RPBE single point on a slab, with a search for lower electronic states, 2 runs (66 to 71 atoms): 35 to 90 s each on 16 vCPUs (AMD EPYC, Intel Xeon).", "rev-vdW-DF2 force constants of an adsorbate by finite differences in the DFT code (71 atoms): 615 s on 16 vCPUs (AMD EPYC)."]}